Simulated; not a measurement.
{"formula": "Li2CdSiS4", "space_group": "Pmn2_1", "property": "point defect", "of": {"defect": "Ni on Li's site"}, "method": {"name": "r²SCAN supercell at one k-point, searched from several starting structures in PBEsol, corrected for its size, and set against HSE06's band edges", "program": "VASP 6.6.1, with our DFT code for the band edges and the permittivity, and pydefect 0.10.1 for the correction", "known_error": "Twenty-nine levels of Ti to Cu, nearly all in tetrahedral semiconductors, were 0.2 eV from measured ones on average, but both in gaps of over 3.5 eV were 0.8 too high; formation energies were 0.5 eV off for Schottky and Frenkel pairs, nearly all in halides, and a like calculation of neutral oxygen vacancies was 0.8 eV off."}, "notes": ["Charges from +3 to −1 were calculated, in a supercell of 64 atoms whose images lie 12.0 Å apart. There, at one mean-value k-point, away from Γ, VASP relaxed 23 defect structures with PBEsol, and then, with r²SCAN, the best at each charge that the defect held. A relaxation stops, often at its first step in the second functional, once it is predicted to gain under 4 meV more in the first or 8 meV in the second, and that gain is counted. One that runs out of steps may have up to 50 meV left. The size correction (after Kumagai and Oba) uses a static permittivity of 6.3 to 8.1 by axis.", "The remaining notes are on the crystal's structure and ground state.", "The gap in r²SCAN is typically 20 to 30% too narrow, by our tests."], "caution": "Some of these results are doubtful; see the notes after them.", "values": {"host_band_gap_eV": 3.87, "stable_charges": [2, 1, 0, -1], "further_charges_may_be_stable": true, "transition_levels": [{"charges": "+2/+1", "above_valence_band_eV": 0.04, "below_conduction_band_eV": 3.83}, {"charges": "+1/0", "above_valence_band_eV": 1.88, "below_conduction_band_eV": 1.98}, {"charges": "0/-1", "above_valence_band_eV": 3.45, "below_conduction_band_eV": 0.42}], "formation_energy_with_fermi_level_at_valence_band_top_eV": {"+2": -1.27, "+1": -1.23, "0": 0.65, "-1": 4.1}, "formation_energy_with_fermi_level_in_mid_gap_eV": 0.65, "growth_for_these_energies": {"favours_the_defect": "most", "chemical_potentials_from_elements_at_0_K_eV": {"Ni": -0.3, "Li": -2.23}, "in_equilibrium_with": ["solid Cd₄SiS₆ from the Materials Project", "solid NiS", "solid Ni₂Si from the Materials Project", "solid Ni₂SiS₄ (structure by analogy)"]}, "unpaired_electrons": {"+2": 3, "+1": 2, "0": 1, "-1": 0}, "capture_of_a_carrier": {"charge_before": 1, "captures": "electron", "zero_phonon_line_eV": 1.98, "relaxation_energy_eV": 0.36, "mean_phonon_energy_meV": 41, "huang_rhys_factor": 8.7, "classical_barrier_to_nonradiative_capture_eV": 1.86, "emission_peak_if_radiative_eV": 1.63, "emission_width_at_300_K_eV": 0.35}}, "structure": {"cell": {"a": 7.662, "b": 6.801, "c": 6.342}, "sites": [["Li", "4b", 0.2457, 0.1702, 0], ["Cd", "2a", 0, 0.3554, 0.4998], ["Si", "2a", 0, 0.6756, 1.0006], ["S", "2a", 0, 0.3761, 0.903], ["S", "2a", 0, 0.6947, 0.3361], ["S", "4b", 0.223, 0.8282, 0.8825]], "relaxed_in": "r²SCAN", "starting_structure": "a calculated one from the Open Quantum Materials Database"}, "ground_state": {"method": "r²SCAN", "program": "our DFT code", "energy_above_hull_meV_per_atom": 0, "magnetic_order": "none"}, "notes_on_the_results": {"notes": ["Aligned by the mean electrostatic potential, HSE06's valence-band top lies 0.46 eV below r²SCAN's, and its conduction-band bottom 0.17 eV above r²SCAN's, whose gap is 3.23 eV with the supercell's settings. Unless it is said below, a deep level stays put while those edges move, so its depth changes by that edge's shift.", "At a charge of +1, with two unpaired electrons and 83% of the atoms' spin on one Ni, it has 4 S at 2.29 to 2.34 Å, where Li had 4 S at 2.39 to 2.45 Å. At a charge of 0, with one unpaired electron and 92% of the atoms' spin on one Ni, it has 4 S at 2.28 to 2.35 Å, where Li had 4 S at 2.39 to 2.45 Å. At a charge of +2, with three unpaired electrons and 62% of the atoms' spin on one Ni, it has 4 S at 2.27 Å, where Li had 4 S at 2.39 to 2.45 Å. At a charge of −1, it has 4 S at 2.20 to 2.27 Å, where Li had 4 S at 2.39 to 2.45 Å.", "At a charge of +1 the defect can capture an electron from the conduction-band bottom, which frees 1.98 eV. The atoms then move, by 2.6 amu^½ Å in mass-weighted distance, and give 0.36 eV to phonons, so the emission peaks at 1.63 eV. Of that relaxation, 0.16 eV is the correction for the cell's size, mostly for the ions' polarisation beyond it. The motion and its forces are only those within the cell. By the forces that set off that motion, the phonons' mean energy is 41 meV, and so the Huang–Rhys factor is 8.7. That makes the band 0.28 eV wide at half its height in the cold, and 0.35 eV at 300 K. The two states' parabolas cross 1.9 eV up, which is the classical barrier to capture without light. Any error in HSE06's gap passes into these energies. Stiff modes rule the phonons' mean energy, so the Huang–Rhys factor is a lower bound. This isn't the light of a transition within Ni's own d or f shells, which wasn't calculated. In our tests in GaN, this method's emission peaks were 0.15 to 0.9 eV too low.", "Where Ni has a partly filled d or f shell, its levels are less sure, since r²SCAN misplaces such a shell. At a charge of +3 a state with four unpaired electrons lay lowest in PBEsol, but had some of its charge in a band. So the one that was kept, with no unpaired electrons, may be an excited state, and that charge more stable than it seems. That near the valence-band top, and at so high a charge, (+2/+1) may not lie in the gap at all, given the error of the correction for the cell's size.", "With the Fermi level at the valence-band top, the formation energy is −0.10 eV at a charge of +3. By these runs that charge is never stable, and in a larger cell the defect may not keep it.", "With the Fermi level less than 1.23 eV above the valence-band top its energy is below zero, so it would form until it had pushed the Fermi level back.", "The level (+2/+1) lies inside r²SCAN's own valence band, and would leave the gap if it moved with that edge to HSE06's. By this method, the last hole at a charge of +2 is bound hardly more deeply, if at all, than one that traps itself in the perfect crystal, which gains 0.21 eV with its self-interaction avoided. So it may belong or pass to the host, and that charge may not be stable. Only the nearest neighbours are listed, so longer bonds may be left out. HSE06 often makes so wide a gap too narrow, by a few tenths of an eV or, in the widest, by over 2 eV, so levels may lie further from one edge or both than is given, and one just inside the true gap may be missed. The edges' error also passes into the formation energies of charged states, and of those with a shallow or localised carrier."]}, "run_times": {"this_property": ["Our DFT code, r²SCAN single point (16 atoms, 36 k-points): 9 s on 4 vCPUs (AMD EPYC 9R45).", "Our DFT code, HSE06 single point with band energies (16 atoms, 3×3×3 k-mesh, bands at 2 k-points): 56 s on 16 vCPUs (AMD EPYC).", "Our DFT code, r²SCAN single point with band energies (16 atoms, 64 k-points, bands at 4 k-points): 23 s on 4 vCPUs (AMD EPYC).", "Our DFT code, r²SCAN DFPT Γ-point phonons, permittivity and Born charges with their ground state (16 atoms, 36 k-points, further k-points of its own for the field's response): 6 s on one H100 GPU.", "pydefect, finite-size charge corrections, 26 runs: 1 to 3 s each on 4 vCPUs, summing to 55 s.", "Its runs, timed or not, include those on the perfect crystal, and any on an element, but not those behind its hull of competing phases."]}}